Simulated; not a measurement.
{"formula": "Cu3Nb2O8", "space_group": "P-1", "property": "Raman spectrum", "method": {"name": "harmonic modes at Γ, from force constants by displacements in r²SCAN", "program": "The DFT code, with our own scripts for the modes and their symmetries", "known_error": "In our tests on 11 magnets with a gap, ten of them with a U, half of 62 measured Raman lines were met within 1.2%, and nine in ten within 3.8%."}, "notes": ["Only a few kinds of bond are examined in naming a mode's motion, so it may also stretch others.", "Scattering by magnons is left out.", "The remaining notes are on the crystal's structure and ground state.", "r²SCAN can choose the wrong magnetic order, or give one to a crystal that really has none."], "caution": "The crystal's structure or ground state is in some doubt; see the notes after the results.", "values": {"lines_allowed_by_symmetry": 18, "strongest_line_cm-1": null, "strongest_line_percent_of_area": null, "strongest_line_efficiency_1e-9_per_cm_per_sr": null, "total_efficiency_1e-9_per_cm_per_sr": null, "lines": [{"frequency_cm-1": 108, "symmetry": "Ag", "kinetic_energy_and_motion": "Cu 47%, O 29%, Nb 23%"}, {"frequency_cm-1": 138, "symmetry": "Ag", "kinetic_energy_and_motion": "Cu 79%"}, {"frequency_cm-1": 146, "symmetry": "Ag", "kinetic_energy_and_motion": "Nb 54%, O 27%, Cu 20%"}, {"frequency_cm-1": 184, "symmetry": "Ag", "kinetic_energy_and_motion": "Cu 36%, O 32%, Nb 32%"}, {"frequency_cm-1": 230, "symmetry": "Ag", "kinetic_energy_and_motion": "O 55%, Cu 26%, Nb 18%"}, {"frequency_cm-1": 248, "symmetry": "Ag", "kinetic_energy_and_motion": "O 79%"}, {"frequency_cm-1": 261, "symmetry": "Ag", "kinetic_energy_and_motion": "O 50%, Nb 34%, Cu 17%"}, {"frequency_cm-1": 273, "symmetry": "Ag", "kinetic_energy_and_motion": "O 35%, Nb 35%, Cu 30%"}, {"frequency_cm-1": 310, "symmetry": "Ag", "kinetic_energy_and_motion": "O 67%, Nb 24%"}, {"frequency_cm-1": 346, "symmetry": "Ag", "kinetic_energy_and_motion": "O 74%, Nb 17%; stretches Cu–O"}, {"frequency_cm-1": 375, "symmetry": "Ag", "kinetic_energy_and_motion": "O 94%"}, {"frequency_cm-1": 432, "symmetry": "Ag", "kinetic_energy_and_motion": "O 94%"}, {"frequency_cm-1": 471, "symmetry": "Ag", "kinetic_energy_and_motion": "O 97%; stretches Nb–O"}, {"frequency_cm-1": 493, "symmetry": "Ag", "kinetic_energy_and_motion": "O 87%; stretches Cu–O"}, {"frequency_cm-1": 575, "symmetry": "Ag", "kinetic_energy_and_motion": "O 92%; stretches Nb–O and Cu–O"}, {"frequency_cm-1": 616, "symmetry": "Ag", "kinetic_energy_and_motion": "O 95%; stretches Nb–O and Cu–O"}, {"frequency_cm-1": 688, "symmetry": "Ag", "kinetic_energy_and_motion": "O 91%; stretches Nb–O"}, {"frequency_cm-1": 796, "symmetry": "Ag", "kinetic_energy_and_motion": "O 96%; stretches Nb–O and Cu–O"}], "optical_modes_by_where_symmetry_allows_them": {"Raman": "18Ag", "infrared": "18Au"}}, "structure": {"cell": {"a": 5.185, "b": 5.467, "c": 6.037, "alpha": 73.08, "beta": 82.57, "gamma": 66.14}, "sites": [["Cu", "1a", 0, 0, 0], ["Cu", "2i", 0.4613, 0.0685, 0.24], ["Nb", "2i", 0.2202, 0.542, 0.6538], ["O", "2i", 0.1711, 0.3112, 0.4008], ["O", "2i", 0.2384, 0.2021, 0.8987], ["O", "2i", 0.2655, 0.7448, 0.833], ["O", "2i", 0.3621, 0.7379, 0.3689]], "relaxed_in": "r²SCAN", "starting_structure": "a calculated one from the Materials Project"}, "ground_state": {"method": "r²SCAN", "program": "dft", "energy_above_hull_meV_per_atom": 28, "magnetic_order": "antiferromagnetic"}, "notes_on_the_results": {"notes": ["The lines' areas aren't calculated. The DFT code gives a magnet's only in a GGA, and in PBEsol without a U this one has no gap, or almost none.", "A separate calculation of its harmonic spectrum, by frozen waves, found no imaginary mode at its own wavevectors.", "The remaining notes are on the crystal's structure and ground state.", "Without a U, the gap in r²SCAN of a compound with moments on an open d shell can be several times too narrow."]}, "run_times": {"this_property": ["r²SCAN finite-difference Γ-point phonons with their ground state (26 atoms, 90 k-points, spin-polarised): 79 min on 16 vCPUs (AMD EPYC).", "PBEsol single point (26 atoms, 32 k-points, spin-polarised): 16 s on 4 vCPUs (AMD EPYC).", "Together these used 21 vCPU-hours."]}}